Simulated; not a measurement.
{"formula": "ScZr5Au6", "space_group": "Cm", "property": "Bader charges", "method": {"name": "r²SCAN, with Bader's analysis of the density", "program": "our DFT code", "known_error": "In our tests on over 100 crystals, our DFT code's and VASP's mean charges of an element differed by 0.01 e in the median, and by about 0.3 e at most, in perchlorates, where our DFT code's match a calculation with all the electrons."}, "notes": ["Sites are numbered by element in the order of the structure's list, and are given only where an element's atoms differ by 0.05 e or more.", "A Bader charge is not an oxidation state: in a salt it's usually smaller, and in an alloy it also counts how the atoms share the space.", "Our own script averages the atoms' charges, and gives any maximum of the density on a bond between two like atoms of a non-metal or metalloid to those atoms.", "Electrons between the atoms, as in an electride, count as an atom's unless the density has a maximum there.", "The values leave out spin–orbit coupling.", "The remaining notes are on the crystal's structure and ground state.", "r²SCAN can give a metal moments that are too large, or that the real one lacks, and can choose the wrong order."], "structure": {"cell": {"a": 14.322, "b": 7.071, "c": 4.895, "beta": 106.97}, "sites": [["Sc", "2a", 0, 0, 0], ["Zr", "2a", 0.1826, 0, 0.5792], ["Zr", "2a", 0.3549, 0, 0.2965], ["Zr", "2a", 0.5042, 0, 0.9644], ["Zr", "2a", 0.6435, 0, 0.5806], ["Zr", "2a", 0.8096, 0, 0.28], ["Au", "4b", 0.1688, 0.2153, 0.057], ["Au", "4b", 0.3329, 0.2772, 0.801], ["Au", "4b", 0.495, 0.2946, 0.5069]], "relaxed_in": "r²SCAN", "starting_structure": "a calculated one from the Alexandria database"}, "values": {"mean_charges_e": {"Sc": 1.67, "Zr": 1.5, "Au": -1.53}, "charges_of_unlike_sites_e": {"Zr1": 1.68, "Zr2": 1.45, "Zr3": 1.29, "Zr4": 1.38, "Zr5": 1.68, "Au1": -1.55, "Au2": -1.5, "Au3": -1.52}, "mean_basin_volumes_Å3": {"Sc": 10.2, "Zr": 15.3, "Au": 25.1}}, "ground_state": {"method": "r²SCAN", "program": "our DFT code", "energy_above_hull_meV_per_atom": 41, "magnetic_order": "ferromagnetic"}, "notes_on_the_results": {"notes": ["The remaining notes are on the crystal's structure and ground state.", "The crystal's relaxation began in space group C2/m with 12 atoms in the primitive cell, and didn't keep that symmetry."]}, "run_times": {"this_property": ["Our DFT code, r²SCAN single point with Bader charges (12 atoms, 480 k-points, spin-polarised): 2.3 min on 16 vCPUs (AMD EPYC)."]}}